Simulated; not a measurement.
{"formula": "C4H3N3O4", "space_group": "P2_1/c", "property": "electric field gradients and quadrupole couplings", "method": {"name": "r²SCAN+rVV10", "program": "dft", "known_error": "In our tests on 74 crystals, 83 quadrupole couplings of various elements lay typically 10% from the measured ones, and within 25% four times in five, though small ones can be far off."}, "notes": ["The gradients are for atoms at rest. Vzz is the tensor's principal value of largest size. A coupling is the size of eQVzz/h, for the isotope's tabulated quadrupole moment Q (Stone, IAEA, INDC(NDS)-0833, 2021). A site's number counts its element's sites in the structure's order.", "Our tests had no ²H, and no ¹⁴N in a molecule. Where water or a CH₃, NH₃ or NH₄ group turns, a measured coupling is an average, and can be far smaller.", "The remaining notes are on the crystal's structure and ground state.", "In a crystal of molecules, the gap in r²SCAN+rVV10 was typically 35 to 45% narrower than by G₀W₀ in our tests."], "caution": "Some of these results are doubtful; see the notes after them.", "values": {"sites": {"C1": {"Vzz_1e21_V_per_m2": 2.27, "asymmetry": 0.72}, "C2": {"Vzz_1e21_V_per_m2": 2.96, "asymmetry": 0.76}, "C3": {"Vzz_1e21_V_per_m2": 4.42, "asymmetry": 0.82}, "C4": {"Vzz_1e21_V_per_m2": 2.81, "asymmetry": 0.06}, "H1": {"Vzz_1e21_V_per_m2": 2.79, "asymmetry": 0.17, "isotope": "2H", "quadrupole_coupling_size_MHz": 0.193, "highest_NQR_line_MHz": 0.153}, "H2": {"Vzz_1e21_V_per_m2": 2.57, "asymmetry": 0.24, "isotope": "2H", "quadrupole_coupling_size_MHz": 0.178, "highest_NQR_line_MHz": 0.144}, "H3": {"Vzz_1e21_V_per_m2": 2.61, "asymmetry": 0.06, "isotope": "2H", "quadrupole_coupling_size_MHz": 0.18, "highest_NQR_line_MHz": 0.138}, "O1": {"Vzz_1e21_V_per_m2": -12.9, "asymmetry": 0.56, "isotope": "17O", "quadrupole_coupling_size_MHz": 7.98, "highest_NQR_line_MHz": 2.27}, "O2": {"Vzz_1e21_V_per_m2": -15.0, "asymmetry": 0.34, "isotope": "17O", "quadrupole_coupling_size_MHz": 9.28, "highest_NQR_line_MHz": 2.72}, "O3": {"Vzz_1e21_V_per_m2": -21.4, "asymmetry": 0.8, "isotope": "17O", "quadrupole_coupling_size_MHz": 13.3, "highest_NQR_line_MHz": 3.63}, "O4": {"Vzz_1e21_V_per_m2": -22.4, "asymmetry": 0.72, "isotope": "17O", "quadrupole_coupling_size_MHz": 13.9, "highest_NQR_line_MHz": 3.84}, "N1": {"Vzz_1e21_V_per_m2": -6.03, "asymmetry": 0.51, "Vzz_axis": "at 87° to the line to its nearest atom, an H", "isotope": "14N", "quadrupole_coupling_size_MHz": 2.98, "highest_NQR_line_MHz": 2.61}, "N2": {"Vzz_1e21_V_per_m2": -4.71, "asymmetry": 0.73, "Vzz_axis": "at 89° to the line to its nearest atom, an H", "isotope": "14N", "quadrupole_coupling_size_MHz": 2.33, "highest_NQR_line_MHz": 2.17}, "N3": {"Vzz_1e21_V_per_m2": -1.78, "asymmetry": 0.38, "Vzz_axis": "at 61° to its shortest bond (to O)", "isotope": "14N", "quadrupole_coupling_size_MHz": 0.882, "highest_NQR_line_MHz": 0.746}}}, "structure": {"cell": {"a": 5.792, "b": 9.402, "c": 10.56, "beta": 110.13}, "sites": [["C", "4e", -0.0045, 0.0245, 0.19], ["C", "4e", 0.2338, 0.1022, 0.4217], ["C", "4e", 0.3674, 0.1549, 0.2314], ["C", "4e", 0.407, 0.1644, 0.3665], ["H", "4e", 0.0841, 0.0129, 0.6377], ["H", "4e", 0.1555, 0.0774, 0.0476], ["H", "4e", 0.4941, 0.2007, 0.1877], ["O", "4e", 0.1796, 0.0404, 0.8875], ["O", "4e", 0.2476, 0.1003, 0.5404], ["O", "4e", 0.2456, 0.707, 0.6077], ["O", "4e", 0.3107, 0.7227, 0.9277], ["N", "4e", 0.0339, 0.0394, 0.3243], ["N", "4e", 0.1714, 0.0886, 0.1477], ["N", "4e", 0.3713, 0.7315, 0.0513]], "relaxed_in": "r²SCAN+rVV10", "starting_structure": "a measured one from the Crystallography Open Database"}, "ground_state": {"method": "r²SCAN+rVV10", "program": "dft", "energy_above_hull_meV_per_atom": 334, "magnetic_order": "none"}, "notes_on_the_results": {"notes": ["By Löwdin's projections, N1's p orbital along the axis of Vzz holds 1.54 electrons, and the two across it 1.25 each on average; N2's p orbital along the axis of Vzz holds 1.48 electrons, and the two across it 1.26 each on average; N3's p orbital along the axis of Vzz holds 1.12 electrons, and the two across it 1.07 each on average. These counts move charge from anions to cations, so they compare only between sites with like neighbours, and to about 0.03 electron. In our tests such counts followed large changes of a gradient, but not always those of about 10%.", "Where the asymmetry is near 1, Vzz's sign and axis say little.", "The remaining notes are on the crystal's structure and ground state.", "Its volume ends 6% smaller than in the measured structure from which it began. The calculation leaves out thermal and zero-point expansion."]}, "run_times": {"this_property": ["r²SCAN+rVV10 single point with electric field gradients (56 atoms, 72 k-points): 11 s on 16 vCPUs (AMD EPYC).", "r²SCAN+rVV10 single point (56 atoms, 72 k-points): 61 s on 16 vCPUs (Intel Xeon).", "Together these used 19 vCPU-minutes."]}}